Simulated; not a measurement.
{"formula": "La2IrGa3", "space_group": "Cm", "property": "Mössbauer parameters", "of": {"nucleus": "193Ir"}, "method": {"name": "r²SCAN", "program": "dft", "known_error": "These runs use's own PAW data, which differ from the ground state's."}, "notes": ["Spin–orbit coupling is left out, which can move the gradients at and beside Ir. In our tests it moved some heavy elements' by next to nothing, and Bi's in Bi₂Se₃ by over half."], "structure": {"cell": {"a": 11.335, "b": 4.238, "c": 7.364, "beta": 130.23}, "sites": [["La", "2a", 0, 0, 0], ["La", "2a", 0.1171, 0, 0.6005], ["Ir", "2a", 0.4077, 0, 0.62], ["Ga", "2a", 0.3625, 0, 0.2135], ["Ga", "2a", 0.7012, 0, -0.0107], ["Ga", "2a", 0.7585, 0, 0.4107]], "relaxed_in": "r²SCAN", "starting_structure": "a calculated one from the Alexandria database"}, "values": {"sites": {"Ir": {"isomer_shift_mm_per_s": 0.87, "quadrupole_splitting_mm_per_s": -1.45, "Vzz_1e21_V_per_m2": -9.15, "asymmetry": 0.38, "Vzz_axis": "towards a neighbouring Ga"}}}, "ground_state": {"method": "r²SCAN", "program": "dft", "energy_above_hull_meV_per_atom": 69, "magnetic_order": "none"}, "notes_on_the_results": {"notes": ["The parameters are for atoms at rest. Velocities are for the γ ray of 73 keV. The splitting has the sign of eQVzz, for the ground level's tabulated quadrupole moment Q of +751 mb (Stone, IAEA, INDC(NDS)-0833, 2021).", "By Löwdin's projections in the DFT code, Ir's d orbitals hold 8.08 electrons, and dxy + dx²−y² − (dxz + dyz)/2 − dz² is +0.05, with z along the axis of Vzz. These counts move charge from anions to cations, so they compare only between sites with like neighbours, and to about 0.03 electron. A positive imbalance makes Vzz more positive, but uneven p orbitals, which aren't counted, often outweigh it.", "The isomer shift is against Ir metal, from the density at the nucleus by a straight line that is fitted to the measured shifts of 7 sites. So few sites make the known error itself unsure, and five of them are complex ions, which we calculated in salts of our own choice."]}, "run_times": {"this_property": ["r²SCAN single point with electric field gradients (6 atoms, 2,880 k-points): 2.9 min on 4 vCPUs (Intel Xeon).", "r²SCAN single point with electric field gradients on a coarser k-mesh as a check (6 atoms, 1,440 k-points): 2.2 min on 4 vCPUs (Intel Xeon).", "r²SCAN single point (6 atoms, 672 k-points): 61 s on 4 vCPUs (AMD EPYC).", "Together these used 24 vCPU-minutes."]}}